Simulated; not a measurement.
{"material": "amorphous Ge₄₈Se₂₇Te₂₅", "nominal_atomic_percent": {"Ge": 48.0, "Se": 27.0, "Te": 25.0}, "how_its_cells_were_made": "A learned potential (a NEP) cooled 6 melts of about 100 atoms (starting temperature 1200 K) at 0.7 K/ps, under 0.3 GPa, and another, PET-MAD, annealed them. VASP, in r²SCAN+rVV10 without spin, then relaxed each glass's atoms and volume at 0 K. The melts were cooled under a load, which was chosen to bring six trial glasses near their measured densities. So fast a quench leaves more disorder than a real glass has, and the composition may really crystallise or unmix.", "cell": "Number 2 of 6. One cell's values scatter about the glass's.", "atoms_in_the_cell": {"Ge": 48, "Se": 27, "Te": 25}, "structure": {"method": "A learned potential's quench, last relaxed in r²SCAN+rVV10 by our DFT code.", "cubic_cell_side_angstrom": 14.136, "positions_angstrom": {"Ge": [[8.3, 3.39, 2.11], [9.54, 12.25, 3.44], [13.37, 7.08, 4.38], [1.59, 11.2, 12.92], [12.95, 5.13, 7.77], [9.85, 10.03, 11.19], [1.55, 0.63, 12.08], [3.76, 6.45, 4.59], [5.74, 4.43, 0.09], [11.88, 3.23, 13.95], [5.91, 10.84, 5.1], [12.77, 3.3, 3.3], [11.38, 2.22, 8.87], [4.69, 13.52, 12.42], [13.63, 12.4, 9.99], [6.66, 4.48, 5.62], [8.15, 10.31, 0.67], [8.04, 10.86, 7.86], [11.02, 8.37, 7.03], [7.54, 4.25, 12.56], [2.13, 3.73, 9.83], [13.2, 13.22, 4.67], [7.8, 3.47, 9.19], [2.61, 12.68, 6.66], [12.73, 10.38, 6.66], [5.25, 10.72, 10.37], [10.11, 14.07, 14.1], [2.77, 11.53, 3.03], [12.12, 5.55, 10.21], [13.45, 7.97, 13.14], [12.38, 9.68, 11.59], [4.5, 5.14, 9.07], [2.23, 2.05, 1.57], [10.05, 13.38, 10.29], [8.5, 13.81, 5.5], [6.5, 0.75, 13.63], [13.82, 3.03, 6.66], [7.85, 6.9, 8.18], [11.33, 9.59, 2.14], [5.35, 0.17, 3.66], [1.67, 9.46, 11.02], [8.68, 7.68, 12.74], [2.6, 7.51, 0.03], [13.01, 5.74, 0.22], [5.84, 5.79, 2.19], [3.83, 0.5, 8.75], [1.37, 5.98, 5.15], [2.1, 3.88, 13.9]], "Se": [[11.22, 12.63, 1.72], [13.84, 9.38, 4.69], [11.63, 6.16, 5.9], [1.3, 7.19, 11.86], [3.89, 5.2, 12.9], [6.89, 5.57, 10.65], [9.03, 12.44, 12.21], [7.97, 14.12, 1.2], [10.41, 9.16, 13.97], [10.47, 11.34, 9.02], [5.99, 13.29, 5.89], [8.93, 9.84, 3.08], [1.16, 5.69, 1.22], [13.86, 9.57, 9.61], [1.96, 12.85, 10.49], [6.82, 8.23, 0.11], [13.23, 11.77, 12.51], [11.09, 11.95, 5.45], [0.14, 12.7, 6.91], [10.36, 3.86, 10.41], [4.42, 4.36, 3.57], [7.19, 9.48, 9.73], [8.72, 4.78, 7.18], [10.66, 2.69, 1.97], [8.68, 8.7, 6.46], [5.1, 2.25, 0.76], [7.82, 1.95, 11.99]], "Te": [[5.21, 2.87, 7.78], [9.53, 5.33, 13.85], [10.38, 7.52, 9.48], [3.22, 10.25, 5.44], [3.78, 1.92, 11.14], [5.18, 6.85, 6.83], [3.52, 9.17, 9.24], [13.71, 1.61, 1.38], [0.86, 1.71, 8.54], [4.79, 10.89, 12.96], [12.04, 1.59, 5.37], [12.13, 0.64, 10.98], [1.5, 3.4, 4.82], [1.07, 6.46, 7.69], [8.1, 5.83, 3.5], [5.98, 13.18, 9.84], [5.48, 11.67, 2.51], [4.58, 8.05, 2.69], [2.55, 14.02, 4.29], [7.73, 2.06, 4.45], [9.03, 0.77, 8.41], [11.66, 6.68, 2.37], [0.34, 3.68, 11.88], [0.63, 9.44, 0.81], [2.59, 13.74, 0.35]]}}, "density": {"method": "The volume that VASP's r²SCAN+rVV10 gave after the learned potential's quench.", "known_error": "It was about 4% under the measured density in 32 chalcogenide glasses and films.", "g_per_cm3": 5.18}, "thermal_conductivity": {"method": "Calculated by the harmonic theory of Allen and Feldman, in r²SCAN+rVV10 without spin, by our plane-wave PAW DFT code. That relaxed the cell's atoms again at its volume, to 0.003 eV/Å, and found its force constants by perturbation theory, at 300 eV and Γ. They were interpolated to 4×4×4 wavevectors. The long-ranged forces of the Born charges are left out in this cell, where the filled and empty levels at that k-point, which may be a defect's, lie within 0.5 eV, and the levels there are smeared by 0.05 eV. A mode's diffusivity sums its couplings to the others by the heat flux, and we gave that sum's delta function a Gaussian's standard deviation of 0.36 meV, which is four spacings of the lower half of the modes. The modes have Bose–Einstein statistics, and the structure is frozen at every temperature. Anharmonicity, the long free paths of sound waves, any electrons' heat and a film's interfaces are left out.", "known_error": "It usually reads low, and it failed its check on changes. For about 35 chalcogenide glasses and films at room temperature, it gave a median of about 0.75 of the measured value, and 0.6 to 1.15 for eight in ten. Most bulk selenides read about 0.7, as did Ge₂Sb₂Te₅, the best-measured film, while one laboratory's films and two Te-rich glasses mostly read high. It followed the changes among bulk Ge–Ga–Se glasses, but among like tellurides it did worse than assuming none. Other temperatures are unchecked, and many such glasses soften or crystallise below 600 K.", "cautions": ["Some of these results are doubtful; see the notes after them."], "at_300_k_w_per_m_k": 0.18, "along_x_y_and_z_at_300_k_w_per_m_k": [0.182, 0.19, 0.168], "by_temperature_w_per_m_k": {"100 K": 0.164, "150 K": 0.173, "200 K": 0.177, "250 K": 0.179, "300 K": 0.18, "400 K": 0.181, "500 K": 0.182, "600 K": 0.182}, "notes_on_the_results": {"cautions": ["In this cell, some interpolated modes away from Γ are imaginary, and are left out."]}}, "run_times": ["r²SCAN+rVV10 relaxation, perturbation theory and Allen–Feldman sums in our DFT code (100 atoms): 1,058 s on 16 vCPUs (AMD EPYC)."]}